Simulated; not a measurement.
{"series": "Core levels of the products of the adsorption of Si(nPr)(OMe)3 on the metals, nitrides and oxides that meet in selective deposition", "what_changes": "the surface", "about": "These values are gathered from the members' own records, and the series may have further members that aren't given here. A pair of members is compared in the methods that have both. The methods disagree on it if two put it in opposite orders, each by more than any stated margin, and it's otherwise too close to tell if one is within that margin. Signs are counted likewise. A percentage is null where the mean size is within the margin. Agreement between methods doesn't show that they're right.", "quantities": [{"quantity": "Si 2p3/2 binding energy from the Fermi level, in eV", "methods_and_checks": ["Plane-wave PAW DFT in VASP 6.6.1, as the difference of total energies with and without a core hole, corrected on a surface for the hole's periodic images. Each functional takes the same structure, which r²SCAN+rVV10 in our DFT code relaxed, mostly from a learned potential's proposal. Each element's binding energies are tied to one measured line, so the functionals' agreement on their size shows little, and it's their changes between members that test them. The runs have a frozen core, and on our test molecules r²SCAN's 2p shifts of Al, Si, P and S were on average 6 to 7% larger than all-electron PySCF's, by up to 0.6 eV, and some metals' were off by as large a share or more. A small shift whose initial- and final-state parts nearly cancel can be off by a larger one. A member with unlike atoms of an element gives the sort that its note names. Unless the quantity names an element, that atom can be of another element from one member to the next, as the one that binds comes first. Outside metals each face has its own zero, its vacuum level, so a change of binding energy between faces includes that of their potentials, and spectra wouldn't show it as it stands. Members can differ in their site and coverage, and their own records have the known errors."], "members": [{"member": "bare Mo(110)", "note": "2p3/2 of Si in C5H13O2Si, bonded to 2 O and C, and to 2 Mo of the surface; its sort is unchecked against measurements", "r²SCAN": 100.87, "RPBE": 100.84, "PBEsol": 100.85}, {"member": "bare W(110)", "note": "2p3/2 of Si in C5H13O2Si, bonded to 2 O and C, and to W of the surface; its sort is unchecked against measurements", "r²SCAN": 100.81, "RPBE": 100.82, "PBEsol": 100.84}], "agreement": {"margin": 0.1, "all methods": {"on_each_member's_sign": {"agree": 2, "disagree": 0}, "on_each_pair's_order": {"agree": 0, "disagree": 0, "too_close_to_tell": 1}}, "RPBE against r²SCAN": {"on_each_member's_sign": {"agree": 2, "disagree": 0}, "on_each_pair's_order": {"agree": 0, "disagree": 0, "too_close_to_tell": 1}, "mean_difference": -0.01, "mean_absolute_difference_as_percent_of_the_mean_size": 0.0, "mean_absolute_difference_in_changes_between_members_as_percent_of_their_mean_size": null}, "PBEsol against r²SCAN": {"on_each_member's_sign": {"agree": 2, "disagree": 0}, "on_each_pair's_order": {"agree": 0, "disagree": 0, "too_close_to_tell": 1}, "mean_difference": 0.005, "mean_absolute_difference_as_percent_of_the_mean_size": 0.0, "mean_absolute_difference_in_changes_between_members_as_percent_of_their_mean_size": null}}}, {"quantity": "shift from free Si(nPr)(OMe)3's Si bonded to 3 O and C, in eV", "methods_and_checks": ["Plane-wave PAW DFT in VASP 6.6.1, as the difference of total energies with and without a core hole, corrected on a surface for the hole's periodic images. Each functional takes the same structure, which r²SCAN+rVV10 in our DFT code relaxed, mostly from a learned potential's proposal. Each element's binding energies are tied to one measured line, so the functionals' agreement on their size shows little, and it's their changes between members that test them. The runs have a frozen core, and on our test molecules r²SCAN's 2p shifts of Al, Si, P and S were on average 6 to 7% larger than all-electron PySCF's, by up to 0.6 eV, and some metals' were off by as large a share or more. A small shift whose initial- and final-state parts nearly cancel can be off by a larger one. A member with unlike atoms of an element gives the sort that its note names. Unless the quantity names an element, that atom can be of another element from one member to the next, as the one that binds comes first. Outside metals each face has its own zero, its vacuum level, so a change of binding energy between faces includes that of their potentials, and spectra wouldn't show it as it stands. Members can differ in their site and coverage, and their own records have the known errors."], "members": [{"member": "bare Mo(110)", "note": "2p3/2 of Si in C5H13O2Si, bonded to 2 O and C, and to 2 Mo of the surface; counted from free Si(nPr)(OMe)3's Si bonded to 3 O and C; its sort is unchecked against measurements", "r²SCAN": -1.63, "RPBE": -1.69, "PBEsol": -1.44}, {"member": "bare W(110)", "note": "2p3/2 of Si in C5H13O2Si, bonded to 2 O and C, and to W of the surface; counted from free Si(nPr)(OMe)3's Si bonded to 3 O and C; its sort is unchecked against measurements", "r²SCAN": -1.4, "RPBE": -1.47, "PBEsol": -1.28}], "agreement": {"margin": 0.1, "all methods": {"on_each_member's_sign": {"agree": 2, "disagree": 0}, "on_each_pair's_order": {"agree": 1, "disagree": 0}}, "RPBE against r²SCAN": {"on_each_member's_sign": {"agree": 2, "disagree": 0}, "on_each_pair's_order": {"agree": 1, "disagree": 0}, "mean_difference": -0.065, "mean_absolute_difference_as_percent_of_the_mean_size": 4.3, "mean_absolute_difference_in_changes_between_members_as_percent_of_their_mean_size": 4.3}, "PBEsol against r²SCAN": {"on_each_member's_sign": {"agree": 2, "disagree": 0}, "on_each_pair's_order": {"agree": 1, "disagree": 0}, "mean_difference": 0.155, "mean_absolute_difference_as_percent_of_the_mean_size": 10.2, "mean_absolute_difference_in_changes_between_members_as_percent_of_their_mean_size": 30.4}}}, {"quantity": "O 1s binding energy from the Fermi level, in eV", "methods_and_checks": ["Plane-wave PAW DFT in VASP 6.6.1, as the difference of total energies with and without a core hole, corrected on a surface for the hole's periodic images. Each functional takes the same structure, which r²SCAN+rVV10 in our DFT code relaxed, mostly from a learned potential's proposal. Each element's binding energies are tied to one measured line, so the functionals' agreement on their size shows little, and it's their changes between members that test them. The runs have a frozen core, and on our test molecules r²SCAN's 2p shifts of Al, Si, P and S were on average 6 to 7% larger than all-electron PySCF's, by up to 0.6 eV, and some metals' were off by as large a share or more. A small shift whose initial- and final-state parts nearly cancel can be off by a larger one. A member with unlike atoms of an element gives the sort that its note names. Unless the quantity names an element, that atom can be of another element from one member to the next, as the one that binds comes first. Outside metals each face has its own zero, its vacuum level, so a change of binding energy between faces includes that of their potentials, and spectra wouldn't show it as it stands. Members can differ in their site and coverage, and their own records have the known errors."], "members": [{"member": "bare Mo(110)", "note": "1s of O in CH3O, bonded to C, and to 3 Mo of the surface; its sort is unchecked against measurements", "r²SCAN": 532.08, "RPBE": 532.1, "PBEsol": 532.3}, {"member": "bare W(110)", "note": "1s of O in CH3O, bonded to C, and to W of the surface; its sort is unchecked against measurements", "r²SCAN": 531.01, "RPBE": 531.05, "PBEsol": 531.21}], "agreement": {"margin": 0.1, "all methods": {"on_each_member's_sign": {"agree": 2, "disagree": 0}, "on_each_pair's_order": {"agree": 1, "disagree": 0}}, "RPBE against r²SCAN": {"on_each_member's_sign": {"agree": 2, "disagree": 0}, "on_each_pair's_order": {"agree": 1, "disagree": 0}, "mean_difference": 0.03, "mean_absolute_difference_as_percent_of_the_mean_size": 0.0, "mean_absolute_difference_in_changes_between_members_as_percent_of_their_mean_size": 1.9}, "PBEsol against r²SCAN": {"on_each_member's_sign": {"agree": 2, "disagree": 0}, "on_each_pair's_order": {"agree": 1, "disagree": 0}, "mean_difference": 0.21, "mean_absolute_difference_as_percent_of_the_mean_size": 0.0, "mean_absolute_difference_in_changes_between_members_as_percent_of_their_mean_size": 1.9}}}, {"quantity": "shift from free Si(nPr)(OMe)3's O bonded to C and Si, in eV", "methods_and_checks": ["Plane-wave PAW DFT in VASP 6.6.1, as the difference of total energies with and without a core hole, corrected on a surface for the hole's periodic images. Each functional takes the same structure, which r²SCAN+rVV10 in our DFT code relaxed, mostly from a learned potential's proposal. Each element's binding energies are tied to one measured line, so the functionals' agreement on their size shows little, and it's their changes between members that test them. The runs have a frozen core, and on our test molecules r²SCAN's 2p shifts of Al, Si, P and S were on average 6 to 7% larger than all-electron PySCF's, by up to 0.6 eV, and some metals' were off by as large a share or more. A small shift whose initial- and final-state parts nearly cancel can be off by a larger one. A member with unlike atoms of an element gives the sort that its note names. Unless the quantity names an element, that atom can be of another element from one member to the next, as the one that binds comes first. Outside metals each face has its own zero, its vacuum level, so a change of binding energy between faces includes that of their potentials, and spectra wouldn't show it as it stands. Members can differ in their site and coverage, and their own records have the known errors."], "members": [{"member": "bare Mo(110)", "note": "1s of O in CH3O, bonded to C, and to 3 Mo of the surface; counted from free Si(nPr)(OMe)3's O bonded to C and Si; its sort is unchecked against measurements", "r²SCAN": -1.08, "RPBE": -1.13, "PBEsol": -0.85}, {"member": "bare W(110)", "note": "1s of O in CH3O, bonded to C, and to W of the surface; counted from free Si(nPr)(OMe)3's O bonded to C and Si; its sort is unchecked against measurements", "r²SCAN": -1.87, "RPBE": -1.95, "PBEsol": -1.76}], "agreement": {"margin": 0.1, "all methods": {"on_each_member's_sign": {"agree": 2, "disagree": 0}, "on_each_pair's_order": {"agree": 1, "disagree": 0}}, "RPBE against r²SCAN": {"on_each_member's_sign": {"agree": 2, "disagree": 0}, "on_each_pair's_order": {"agree": 1, "disagree": 0}, "mean_difference": -0.065, "mean_absolute_difference_as_percent_of_the_mean_size": 4.4, "mean_absolute_difference_in_changes_between_members_as_percent_of_their_mean_size": 3.8}, "PBEsol against r²SCAN": {"on_each_member's_sign": {"agree": 2, "disagree": 0}, "on_each_pair's_order": {"agree": 1, "disagree": 0}, "mean_difference": 0.17, "mean_absolute_difference_as_percent_of_the_mean_size": 11.5, "mean_absolute_difference_in_changes_between_members_as_percent_of_their_mean_size": 15.2}}}, {"quantity": "C 1s binding energy from the Fermi level, in eV", "methods_and_checks": ["Plane-wave PAW DFT in VASP 6.6.1, as the difference of total energies with and without a core hole, corrected on a surface for the hole's periodic images. Each functional takes the same structure, which r²SCAN+rVV10 in our DFT code relaxed, mostly from a learned potential's proposal. Each element's binding energies are tied to one measured line, so the functionals' agreement on their size shows little, and it's their changes between members that test them. The runs have a frozen core, and on our test molecules r²SCAN's 2p shifts of Al, Si, P and S were on average 6 to 7% larger than all-electron PySCF's, by up to 0.6 eV, and some metals' were off by as large a share or more. A small shift whose initial- and final-state parts nearly cancel can be off by a larger one. A member with unlike atoms of an element gives the sort that its note names. Unless the quantity names an element, that atom can be of another element from one member to the next, as the one that binds comes first. Outside metals each face has its own zero, its vacuum level, so a change of binding energy between faces includes that of their potentials, and spectra wouldn't show it as it stands. Members can differ in their site and coverage, and their own records have the known errors."], "members": [{"member": "bare Mo(110)", "note": "1s of C in C5H13O2Si, bonded to 2 H, C and Si; its sort is unchecked against measurements", "r²SCAN": 284.08, "RPBE": 284.1, "PBEsol": 284.15}, {"member": "bare W(110)", "note": "1s of C in CH3O, bonded to 3 H and O; its sort is unchecked against measurements", "r²SCAN": 285.97, "RPBE": 285.96, "PBEsol": 285.92}]}, {"quantity": "shift from free Si(nPr)(OMe)3's C bonded to 2 H, C and Si, in eV", "methods_and_checks": ["Plane-wave PAW DFT in VASP 6.6.1, as the difference of total energies with and without a core hole, corrected on a surface for the hole's periodic images. Each functional takes the same structure, which r²SCAN+rVV10 in our DFT code relaxed, mostly from a learned potential's proposal. Each element's binding energies are tied to one measured line, so the functionals' agreement on their size shows little, and it's their changes between members that test them. The runs have a frozen core, and on our test molecules r²SCAN's 2p shifts of Al, Si, P and S were on average 6 to 7% larger than all-electron PySCF's, by up to 0.6 eV, and some metals' were off by as large a share or more. A small shift whose initial- and final-state parts nearly cancel can be off by a larger one. A member with unlike atoms of an element gives the sort that its note names. Unless the quantity names an element, that atom can be of another element from one member to the next, as the one that binds comes first. Outside metals each face has its own zero, its vacuum level, so a change of binding energy between faces includes that of their potentials, and spectra wouldn't show it as it stands. Members can differ in their site and coverage, and their own records have the known errors."], "members": [{"member": "bare Mo(110)", "note": "1s of C in C5H13O2Si, bonded to 2 H, C and Si; counted from free Si(nPr)(OMe)3's C bonded to 2 H, C and Si; its sort is unchecked against measurements", "r²SCAN": -1.07, "RPBE": -1.21, "PBEsol": -1.01}, {"member": "bare W(110)", "note": "1s of C in C5H13O2Si, bonded to 2 H, C and Si; counted from free Si(nPr)(OMe)3's C bonded to 2 H, C and Si; its sort is unchecked against measurements", "r²SCAN": -0.64, "RPBE": -0.77, "PBEsol": -0.63}], "agreement": {"margin": 0.1, "all methods": {"on_each_member's_sign": {"agree": 2, "disagree": 0}, "on_each_pair's_order": {"agree": 1, "disagree": 0}}, "RPBE against r²SCAN": {"on_each_member's_sign": {"agree": 2, "disagree": 0}, "on_each_pair's_order": {"agree": 1, "disagree": 0}, "mean_difference": -0.135, "mean_absolute_difference_as_percent_of_the_mean_size": 15.8, "mean_absolute_difference_in_changes_between_members_as_percent_of_their_mean_size": 2.3}, "PBEsol against r²SCAN": {"on_each_member's_sign": {"agree": 2, "disagree": 0}, "on_each_pair's_order": {"agree": 1, "disagree": 0}, "mean_difference": 0.035, "mean_absolute_difference_as_percent_of_the_mean_size": 4.1, "mean_absolute_difference_in_changes_between_members_as_percent_of_their_mean_size": 11.6}}}, {"quantity": "shift from free Si(nPr)(OMe)3's C bonded to 3 H and O, in eV", "methods_and_checks": ["Plane-wave PAW DFT in VASP 6.6.1, as the difference of total energies with and without a core hole, corrected on a surface for the hole's periodic images. Each functional takes the same structure, which r²SCAN+rVV10 in our DFT code relaxed, mostly from a learned potential's proposal. Each element's binding energies are tied to one measured line, so the functionals' agreement on their size shows little, and it's their changes between members that test them. The runs have a frozen core, and on our test molecules r²SCAN's 2p shifts of Al, Si, P and S were on average 6 to 7% larger than all-electron PySCF's, by up to 0.6 eV, and some metals' were off by as large a share or more. A small shift whose initial- and final-state parts nearly cancel can be off by a larger one. A member with unlike atoms of an element gives the sort that its note names. Unless the quantity names an element, that atom can be of another element from one member to the next, as the one that binds comes first. Outside metals each face has its own zero, its vacuum level, so a change of binding energy between faces includes that of their potentials, and spectra wouldn't show it as it stands. Members can differ in their site and coverage, and their own records have the known errors."], "members": [{"member": "bare Mo(110)", "note": "1s of C in CH3O, bonded to 3 H and O; counted from free Si(nPr)(OMe)3's C bonded to 3 H and O (the mean of 3 such atoms, at 292.16 eV in r²SCAN, which lie from 292.09 to 292.29); its sort is unchecked against measurements", "r²SCAN": -1.35, "RPBE": -1.5, "PBEsol": -1.31}, {"member": "bare W(110)", "note": "1s of C in CH3O, bonded to 3 H and O; counted from free Si(nPr)(OMe)3's C bonded to 3 H and O (the mean of 3 such atoms, at 292.16 eV in r²SCAN, which lie from 292.09 to 292.29); its sort is unchecked against measurements", "r²SCAN": -1.27, "RPBE": -1.4, "PBEsol": -1.27}], "agreement": {"margin": 0.1, "all methods": {"on_each_member's_sign": {"agree": 2, "disagree": 0}, "on_each_pair's_order": {"agree": 0, "disagree": 0, "too_close_to_tell": 1}}, "RPBE against r²SCAN": {"on_each_member's_sign": {"agree": 2, "disagree": 0}, "on_each_pair's_order": {"agree": 0, "disagree": 0, "too_close_to_tell": 1}, "mean_difference": -0.14, "mean_absolute_difference_as_percent_of_the_mean_size": 10.7, "mean_absolute_difference_in_changes_between_members_as_percent_of_their_mean_size": null}, "PBEsol against r²SCAN": {"on_each_member's_sign": {"agree": 2, "disagree": 0}, "on_each_pair's_order": {"agree": 0, "disagree": 0, "too_close_to_tell": 1}, "mean_difference": 0.02, "mean_absolute_difference_as_percent_of_the_mean_size": 1.5, "mean_absolute_difference_in_changes_between_members_as_percent_of_their_mean_size": null}}}, {"quantity": "shift from free Si(nPr)(OMe)3's C bonded to 2 H and 2 C, in eV", "methods_and_checks": ["Plane-wave PAW DFT in VASP 6.6.1, as the difference of total energies with and without a core hole, corrected on a surface for the hole's periodic images. Each functional takes the same structure, which r²SCAN+rVV10 in our DFT code relaxed, mostly from a learned potential's proposal. Each element's binding energies are tied to one measured line, so the functionals' agreement on their size shows little, and it's their changes between members that test them. The runs have a frozen core, and on our test molecules r²SCAN's 2p shifts of Al, Si, P and S were on average 6 to 7% larger than all-electron PySCF's, by up to 0.6 eV, and some metals' were off by as large a share or more. A small shift whose initial- and final-state parts nearly cancel can be off by a larger one. A member with unlike atoms of an element gives the sort that its note names. Unless the quantity names an element, that atom can be of another element from one member to the next, as the one that binds comes first. Outside metals each face has its own zero, its vacuum level, so a change of binding energy between faces includes that of their potentials, and spectra wouldn't show it as it stands. Members can differ in their site and coverage, and their own records have the known errors."], "members": [{"member": "bare Mo(110)", "note": "1s of C in C5H13O2Si, bonded to 2 H and 2 C; counted from free Si(nPr)(OMe)3's C bonded to 2 H and 2 C; its sort is unchecked against measurements", "r²SCAN": -0.86, "RPBE": -1.01, "PBEsol": -0.86}, {"member": "bare W(110)", "note": "1s of C in C5H13O2Si, bonded to 2 H and 2 C; counted from free Si(nPr)(OMe)3's C bonded to 2 H and 2 C; its own record has a doubt; its sort is unchecked against measurements", "r²SCAN": -0.71, "RPBE": -0.82, "PBEsol": -0.72}], "agreement": {"margin": 0.1, "all methods": {"on_each_member's_sign": {"agree": 2, "disagree": 0}, "on_each_pair's_order": {"agree": 1, "disagree": 0}}, "RPBE against r²SCAN": {"on_each_member's_sign": {"agree": 2, "disagree": 0}, "on_each_pair's_order": {"agree": 1, "disagree": 0}, "mean_difference": -0.13, "mean_absolute_difference_as_percent_of_the_mean_size": 16.6, "mean_absolute_difference_in_changes_between_members_as_percent_of_their_mean_size": 26.7}, "PBEsol against r²SCAN": {"on_each_member's_sign": {"agree": 2, "disagree": 0}, "on_each_pair's_order": {"agree": 1, "disagree": 0}, "mean_difference": -0.005, "mean_absolute_difference_as_percent_of_the_mean_size": 0.6, "mean_absolute_difference_in_changes_between_members_as_percent_of_their_mean_size": 6.7}}}, {"quantity": "shift from free Si(nPr)(OMe)3's C bonded to 3 H and C, in eV", "methods_and_checks": ["Plane-wave PAW DFT in VASP 6.6.1, as the difference of total energies with and without a core hole, corrected on a surface for the hole's periodic images. Each functional takes the same structure, which r²SCAN+rVV10 in our DFT code relaxed, mostly from a learned potential's proposal. Each element's binding energies are tied to one measured line, so the functionals' agreement on their size shows little, and it's their changes between members that test them. The runs have a frozen core, and on our test molecules r²SCAN's 2p shifts of Al, Si, P and S were on average 6 to 7% larger than all-electron PySCF's, by up to 0.6 eV, and some metals' were off by as large a share or more. A small shift whose initial- and final-state parts nearly cancel can be off by a larger one. A member with unlike atoms of an element gives the sort that its note names. Unless the quantity names an element, that atom can be of another element from one member to the next, as the one that binds comes first. Outside metals each face has its own zero, its vacuum level, so a change of binding energy between faces includes that of their potentials, and spectra wouldn't show it as it stands. Members can differ in their site and coverage, and their own records have the known errors."], "members": [{"member": "bare Mo(110)", "note": "1s of C in C5H13O2Si, bonded to 3 H and C; counted from free Si(nPr)(OMe)3's C bonded to 3 H and C; its sort is unchecked against measurements", "r²SCAN": -0.9, "RPBE": -1.03, "PBEsol": -0.89}, {"member": "bare W(110)", "note": "1s of C in C5H13O2Si, bonded to 3 H and C; counted from free Si(nPr)(OMe)3's C bonded to 3 H and C; its own record has a doubt; its sort is unchecked against measurements. With a hole in every cell the work function is under 2 eV, so the species probably draws too many electrons.", "r²SCAN": -0.13, "RPBE": -0.24, "PBEsol": -0.14}], "agreement": {"margin": 0.1, "all methods": {"on_each_member's_sign": {"agree": 2, "disagree": 0}, "on_each_pair's_order": {"agree": 1, "disagree": 0}}, "RPBE against r²SCAN": {"on_each_member's_sign": {"agree": 2, "disagree": 0}, "on_each_pair's_order": {"agree": 1, "disagree": 0}, "mean_difference": -0.12, "mean_absolute_difference_as_percent_of_the_mean_size": 23.3, "mean_absolute_difference_in_changes_between_members_as_percent_of_their_mean_size": 2.6}, "PBEsol against r²SCAN": {"on_each_member's_sign": {"agree": 2, "disagree": 0}, "on_each_pair's_order": {"agree": 1, "disagree": 0}, "mean_difference": 0.0, "mean_absolute_difference_as_percent_of_the_mean_size": 1.9, "mean_absolute_difference_in_changes_between_members_as_percent_of_their_mean_size": 2.6}}}, {"quantity": "shift from the substrate's own line, of a surface atom that the species has changed, in eV", "methods_and_checks": ["Plane-wave PAW DFT in VASP 6.6.1, as the difference of total energies with and without a core hole, corrected on a surface for the hole's periodic images. Each functional takes the same structure, which r²SCAN+rVV10 in our DFT code relaxed, mostly from a learned potential's proposal. Each element's binding energies are tied to one measured line, so the functionals' agreement on their size shows little, and it's their changes between members that test them. The runs have a frozen core, and on our test molecules r²SCAN's 2p shifts of Al, Si, P and S were on average 6 to 7% larger than all-electron PySCF's, by up to 0.6 eV, and some metals' were off by as large a share or more. A small shift whose initial- and final-state parts nearly cancel can be off by a larger one. A member with unlike atoms of an element gives the sort that its note names. Unless the quantity names an element, that atom can be of another element from one member to the next, as the one that binds comes first. Outside metals each face has its own zero, its vacuum level, so a change of binding energy between faces includes that of their potentials, and spectra wouldn't show it as it stands. Members can differ in their site and coverage, and their own records have the known errors."], "members": [{"member": "bare Mo(110)", "note": "3d5/2 of surface Mo bonded to 10 Mo, and to O of the species; its sort is unchecked against measurements", "r²SCAN": -0.11, "RPBE": -0.12, "PBEsol": -0.11}, {"member": "bare W(110)", "note": "4f7/2 of surface W bonded to 10 W, and to O of the species; its sort is unchecked against measurements", "r²SCAN": 0.03, "RPBE": 0.03, "PBEsol": 0.04}], "agreement": {"margin": 0.1, "all methods": {"on_each_member's_sign": {"agree": 1, "disagree": 0, "too_close_to_tell": 1}, "on_each_pair's_order": {"agree": 1, "disagree": 0}}, "RPBE against r²SCAN": {"on_each_member's_sign": {"agree": 1, "disagree": 0, "too_close_to_tell": 1}, "on_each_pair's_order": {"agree": 1, "disagree": 0}, "mean_difference": -0.005, "mean_absolute_difference_as_percent_of_the_mean_size": null, "mean_absolute_difference_in_changes_between_members_as_percent_of_their_mean_size": 7.1}, "PBEsol against r²SCAN": {"on_each_member's_sign": {"agree": 1, "disagree": 0, "too_close_to_tell": 1}, "on_each_pair's_order": {"agree": 1, "disagree": 0}, "mean_difference": 0.005, "mean_absolute_difference_as_percent_of_the_mean_size": null, "mean_absolute_difference_in_changes_between_members_as_percent_of_their_mean_size": 7.1}}}]}